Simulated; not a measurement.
{"formula": "Y2AgAl", "space_group": "Pmma", "property": "plasma frequency and Fermi velocity", "method": {"name": "r²SCAN", "program": "The DFT code and BoltzTraP2 26.3.1", "known_error": "In our tests on 28 metals, its plasma frequencies missed the measured ones by 13% in the median and were mostly too high, most of all in the magnets Fe and FeSn, at 1.7 and 2.6 times the measured."}, "notes": ["BoltzTraP2 interpolated the bands from 490 irreducible k-points. The sums over the Fermi surface are at 300 K, without spin–orbit coupling. The plasma frequency is Drude's, unscreened. All electrons are taken to have one mean free path λ, which isn't calculated. Correlations that make electrons heavier are left out."], "values": {"plasma_frequency_eV": 3.13, "rms_fermi_velocity_1e5_m_per_s": 4.08, "resistivity_times_mean_free_path_1e-16_ohm_m2": 21.8, "lowest_plasma_frequency_eV": 2.98, "highest_plasma_frequency_eV": 3.36, "resistivity_times_mean_free_path_along_best_axis_1e-16_ohm_m2": 20.7, "resistivity_times_mean_free_path_along_worst_axis_1e-16_ohm_m2": 23.4}, "structure": {"cell": {"a": 5.118, "b": 3.583, "c": 10.339}, "sites": [["Y", "2e", 0.25, 0, 0.1173], ["Y", "2e", 0.25, 0, 0.62], ["Ag", "2f", 0.25, 0.5, 0.3551], ["Al", "2f", 0.25, 0.5, 0.8649]], "relaxed_in": "r²SCAN", "starting_structure": "a calculated one from the Alexandria database"}, "ground_state": {"method": "r²SCAN", "program": "dft", "energy_above_hull_meV_per_atom": 11, "magnetic_order": "none"}, "notes_on_the_results": {"notes": ["The plasma frequency is 3.36 eV along b, 3.03 along a and 2.98 along c, with a root mean square of 3.13. On their own k-mesh, these sums have 0.53 states per eV and atom at the Fermi level.", "The resistivity times λ is 20.7 × 10⁻¹⁶ Ω m² along b, 21.4 along a and 23.4 along c, with a harmonic mean of 21.8."]}, "run_times": {"this_property": ["r²SCAN single point with band energies (8 atoms, 240 k-points, bands at 88 k-points): 16 s on 4 vCPUs (AMD EPYC).", "r²SCAN single point with band energies, 4 runs (8 atoms, 240 k-points): from 7 s (bands at 198 k-points) to 12 s (bands at 490 k-points) on 16 vCPUs (AMD EPYC), summing to 40 s.", "BoltzTraP2, band interpolation and Boltzmann transport, 3 runs (8 atoms, 7 bands): from 5 s (88 irreducible k-points) to 7 s (490 irreducible k-points) on 4 vCPUs (AMD EPYC), summing to 17 s.", "Together these used 13 vCPU-minutes."]}}